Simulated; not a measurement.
{"title": "On α-AlF₃(01-12) at its sixfold site, AlCl(CH₃)₂ hands one CH₃ to one Al atom that has 2 already, and leaves with one of the surface's halogen atoms", "sort": "barrier of a ligand exchange", "process": "A model of a step in thermal atomic layer etching. Materials and reagents are varied systematically, so this pair needn't be a known or workable etch.", "equation": "F* + AlCl(CH₃)₂ → CH₃* + AlFCl(CH₃)", "notation": "A star marks what is bound to the surface. Each gas is the one written molecule, though some would condense or form dimers, as those of Al and Ga do strongly.", "surface": "α-AlF₃(01-12) at its sixfold site. The reacting atom is one of the top Al atoms, chosen for its bonds to F. Before any exchange it has 6 F as neighbours, of which 1 F is terminal. Only paths that hand the ligand to that atom were searched. It already carries 2 CH₃ in place of as many of the surface's F, in the lowest form that a search with the potential and DFT's relaxations found.", "series": [{"series": "On fluorides and fluorinated surfaces, AlCl(CH₃)₂ hands one CH₃ to a metal atom that has 2 already, and leaves with one of the surface's halogen atoms", "what_changes": "the surface", "here": "α-AlF₃(01-12) at its sixfold site"}, {"series": "On surfaces of AlF₃, AlCl(CH₃)₂ hands one CH₃ to a metal atom that has 2 already, and leaves with one of the surface's halogen atoms", "what_changes": "the face or the site", "here": "α-AlF₃(01-12) at its sixfold site"}, {"series": "On α-AlF₃(01-12) at its sixfold site, AlCl(CH₃)₂ hands one CH₃ after another to one Al atom", "what_changes": "the number that the atom has already", "here": 2}], "method": {"slab": "The slab was cut from the crystal, at r²SCAN+rVV10's lattice, as a stoichiometric and nonpolar one whose ending the learned potential PET-MAD chose. Both its sides were relaxed in r²SCAN+rVV10 before its lowest atoms were held. For this record DFT relaxed all but the 56 held atoms of the slab's 198 (Al₄₈C₂H₆F₁₄₂), in a periodic cell of 13.87 by 13.87 Å at 88° (1.92 nm²) that is 27.5 Å high.", "dft": "Plane-wave PAW DFT, with a cutoff of 570 eV (around which the plane waves fade out), the Γ point alone, Gaussian smearing of 0.02 eV and a dipole correction. Each gas is one molecule in a box, at the same cutoff. Structures were converged on r²SCAN+rVV10's own forces, to 0.03 eV/Å unless a doubt says otherwise, by our optimiser, in which a learned potential only chooses the next point. Each energy is then a single point with a search for lower electronic states, magnetic ones included. The values in HSE06-D3(BJ), rev-vdW-DF2, RPBE and ωB97M-V are such single points on r²SCAN+rVV10's structures, and not those methods' own minima or saddles. RPBE has no dispersion term, so can put a state that dispersion binds, as it does a large adsorbed molecule, far too high.", "search": "Paths were searched with the potential PET-MAD (PET-MAD-S 1.6, learned from r²SCAN without spin), with D3(BJ) added. From 32 choices of reacting atoms it relaxed 258 poses with the bonds half made, tried to climb from 48 of them to saddles, and drove the bonds from 20 other starts, and found 9 paths, repeats included. The choices were of these sorts: Al goes to a terminal F that isn't bonded to that Al atom; Al goes to a bridging F that isn't bonded to that Al atom; Al goes to a bridging F of the same Al atom. 4 of the lowest paths were then tried in DFT. The record gives one that runs downhill from the gas if there is one, and otherwise the lowest, preferring those without side reactions. Each saddle has a negative curvature in DFT, and was followed down on both sides. A lower path, or another reaction altogether, may exist. Any barrier between the gas and the path's start wasn't searched for in DFT. Where a path's products lie above its saddle, it was ranked mostly by their energy in the potential.", "zero_point_terms": "They are harmonic, from the vibrations of 20 atoms at and around the reacting bonds, with all the others held. None is given for a value whose free molecule isn't wholly among those atoms.", "warnings": "The optimiser's points go through the program's interface for dynamics, which can warn of a trajectory's energy whenever the search jumps to an unrelated structure. A real change of electronic state at a given structure shows against its single point, and is then listed as a doubt."}, "known_errors": ["This sort missed our check against the temperatures at which chlorosilanes begin to exchange Cl for F on fluoride powders, which tests only an order. Over 14 cases, the path's highest point over the free reagent in r²SCAN+rVV10 put 16 of 22 like pairs (73%) in the measured order, where the mark was 75% and chance gives 50%. No other reagent or sort of surface was tested. Si(CH₃)₄, which doesn't react, lay above SiCl₄ on 5 of the 5 fluorides that have both values, where the mark was 5 of 6. No single step's measured barrier was found.", "A search with twice the effort and another seed led DFT to a highest saddle or a product over 0.1 eV lower in 8 of 28 repeated cases (by up to 1.19 eV), and to another sort of outcome in 3. On bare oxides alone, it found a lower one in 4 of 7. A finer k-mesh changed 14 cases' energies by 0.003 eV on average (0.4% of their mean size), and by at most 0.01.", "Molecules and crystals passed our check of the changes between like cases, against measured or tabulated enthalpies, which include the vibrations that these energies lack. r²SCAN+rVV10's mean errors, with their shares of the enthalpies' mean size, were 0.17 eV (5%) for 19 sublimations of halides, 0.10 eV (9%) for 13 gaseous dimers and adducts, 0.31 eV (33%) for 9 gas reactions that each exchange two to four F for Cl (half of it from InF₃ alone) and 0.33 eV (35%) for 4 reactions that form gaseous acetylacetonates. In the first two groups its values mostly lie above the enthalpies. On r²SCAN+rVV10's structures the four shares were 4, 8, 50 and 52% in HSE06-D3(BJ); 11, 10, 39 and 46% in rev-vdW-DF2; 43, 42, 41 and 53% in RPBE; 4, 5, 35 and 24% in ωB97M-V.", "Energies are electronic ones, extrapolated to no smearing, with no zero-point, thermal or entropy terms and no spin–orbit coupling. They hold for this slab and coverage, and the slab's size wasn't varied for this case.", "No deeper bound state was searched for in this case."], "doubts": ["Some of these results are doubtful; see the notes after them."], "reacting_bonds": {"site_and_mechanism": "Al goes to a terminal F that isn't bonded to that Al atom", "bonds_to_form": ["C205–Al18", "Al199–F181"], "bonds_to_break": ["Al199–C205"], "bonds_free_to_break_or_stay": ["F181–Al45"]}, "outcome": "Two saddles were found on the path. The step's largest rise is from the adsorbed complex to the products apart.", "values": [{"quantity": "barrier, with further reactions", "definition": "The energy of saddle 1 less that of the adsorbed complex. It's the path's largest rise from a minimum to a later saddle. The path itself starts 0.20 eV above the latter, and no barrier between those two was calculated. It isn't that of the equation as written, since other bonds have changed too (in saddle 1, Al18–C195 parted).", "eV": {"r²SCAN+rVV10": 1.11, "HSE06-D3(BJ)": 1.23, "rev-vdW-DF2": 1.09, "RPBE": 1.22, "ωB97M-V": 1.11}, "agreement": "The slab's 4 methods with dispersion span 0.14 eV, or 13% of r²SCAN+rVV10's value.", "zero_point_term_to_add_eV": {"r²SCAN+rVV10": 0.01}}, {"quantity": "saddle's energy from the gas, with further reactions", "definition": "The energy of saddle 1 less that of the reactants apart. It's negative where the saddle lies below the gas's level. It isn't that of the equation as written, since other bonds have changed too (in saddle 1, Al18–C195 parted).", "eV": {"r²SCAN+rVV10": -1.0, "HSE06-D3(BJ)": -0.81, "rev-vdW-DF2": -0.72, "RPBE": 0.34, "ωB97M-V": -0.96}, "agreement": "The slab's 4 methods with dispersion agree on the sign, and span 0.28 eV, or 28% of r²SCAN+rVV10's value. RPBE, without dispersion, has the opposite sign to r²SCAN+rVV10."}, {"quantity": "reverse barrier, with further reactions", "definition": "The energy of saddle 1 less that of intermediate 2. It's the largest such rise on the way back from the path's end. Another of the path's saddles or minima, which is less sure or has reacted further, would give 0.77 eV in RPBE. It isn't that of the equation as written, since other bonds have changed too (in saddle 1, Al18–C195 parted; in intermediate 2, Al18–C195 parted).", "eV": {"r²SCAN+rVV10": 0.76, "HSE06-D3(BJ)": 0.74, "rev-vdW-DF2": 0.69, "RPBE": 0.52, "ωB97M-V": 0.79}, "agreement": "The slab's 4 methods with dispersion span 0.10 eV, or 13% of r²SCAN+rVV10's value.", "zero_point_term_to_add_eV": {"r²SCAN+rVV10": -0.05}}, {"quantity": "largest rise, with further reactions", "definition": "Each method's own largest rise from one state to a later one, between the reactants and the products, among the states that it calculated. In r²SCAN+rVV10 it's from the adsorbed complex to the products apart. It isn't that of the equation as written, since other bonds have changed too (in the surface after the step, Al18–C195 parted).", "eV": {"r²SCAN+rVV10": 2.82, "HSE06-D3(BJ)": 2.76, "rev-vdW-DF2": 2.39, "RPBE": 1.47, "ωB97M-V": 2.7}, "agreement": "The slab's 4 methods with dispersion span 0.43 eV, or 15% of r²SCAN+rVV10's value."}, {"quantity": "adsorption energy", "definition": "The energy of the adsorbed complex less that of the reactants apart. It's negative where the gas binds. That state is a chemically bound adduct, with Al199–F177 formed. Only places near the reacting sites were searched.", "eV": {"r²SCAN+rVV10": -2.11, "HSE06-D3(BJ)": -2.04, "rev-vdW-DF2": -1.81, "RPBE": -0.88, "ωB97M-V": -2.06}, "agreement": "The slab's 4 methods with dispersion agree on the sign, and span 0.30 eV, or 14% of r²SCAN+rVV10's value. RPBE, without dispersion, has the same sign as r²SCAN+rVV10."}, {"quantity": "reaction energy, with further reactions", "definition": "The energy of the products apart less that of the reactants apart. It's negative where the step releases energy. The surface after was relaxed from this path's end, and may not be in its lowest form. It isn't that of the equation as written, since other bonds have changed too (in the surface after the step, Al18–C195 parted).", "eV": {"r²SCAN+rVV10": 0.71, "HSE06-D3(BJ)": 0.72, "rev-vdW-DF2": 0.58, "RPBE": 0.6, "ωB97M-V": 0.63}, "agreement": "The slab's 4 methods with dispersion agree on the sign, and span 0.14 eV, or 20% of r²SCAN+rVV10's value. RPBE, without dispersion, has the same sign as r²SCAN+rVV10."}, {"quantity": "reaction energy before anything leaves, with further reactions", "definition": "The energy of the path's end less that of the reactants apart. It isn't that of the equation as written, since other bonds have changed too (in the path's end, Al18–C195 parted).", "eV": {"r²SCAN+rVV10": -1.69, "HSE06-D3(BJ)": -1.55, "rev-vdW-DF2": -1.42, "RPBE": -0.43, "ωB97M-V": -1.67}, "agreement": "The slab's 4 methods with dispersion agree on the sign, and span 0.27 eV, or 16% of r²SCAN+rVV10's value. RPBE, without dispersion, has the same sign as r²SCAN+rVV10."}, {"quantity": "desorption energy of what leaves, with further reactions", "definition": "The energy of the products apart less that of the path's end. It includes the surface's relaxation afterwards, and no barrier to it was searched for. It isn't that of the equation as written, since other bonds have changed too (in the surface after the step, Al18–C195 parted; in the path's end, Al18–C195 parted).", "eV": {"r²SCAN+rVV10": 2.4, "HSE06-D3(BJ)": 2.27, "rev-vdW-DF2": 2.0, "RPBE": 1.03, "ωB97M-V": 2.3}, "agreement": "The slab's 4 methods with dispersion agree on the sign, and span 0.40 eV, or 17% of r²SCAN+rVV10's value. RPBE, without dispersion, has the same sign as r²SCAN+rVV10."}], "notes": ["Where two minima follow each other on the path, the saddle between them wasn't located. They can differ in conformation or in bonding.", "The potential also found a route to the products apart with no saddle, whose top it puts at +0.8 eV, so the gas may be able to leave without crossing this one.", "The bond Al199–F181 is already made at the path's start, so the reagent is chemically bound there, and any barrier to that bond's forming is unknown.", "No rate is given, since the barrier or the vibrations that were calculated don't support one."], "states": {"about": "All of these are r²SCAN+rVV10's, unless a key names another method. An atom's number is its place in the cell, and a bonded neighbour is any atom within about 1.3 times the sum of the covalent radii, which at a saddle can be a mere contact. Energies count from the surface before the step, with any arriving gas far away. An imaginary wavenumber is from DFT's curvature along a direction that the optimiser's model gave, so its size is a lower limit. Stiff vibrations are the harmonic ones above 1300 cm⁻¹, of the atoms around the reacting bonds alone. A slab's gap and edges are those of the whole thin slab at its k-points, surface states and underside included, so they aren't the material's own. Where a molecule has no bound empty level, its LUMO is a state of its box. The dipole is the whole cell's, and is positive where its positive end is on top.", "in_order": [{"state": "the surface before the step", "is": "a minimum", "lengths_Å": {"F181–Al45": 1.67}, "bonded_neighbours_Å": {"Al18": "F65 1.79, F116 1.91, F104 1.97, C191 1.92, C195 2.15", "Al45": "F181 1.67, F173 1.83, F169 1.84, F100 1.84, F174 1.85, F168 1.89", "F181": "Al45 1.67"}, "bader_charges_e": {"Al18": 2.53, "Al45": 2.66, "F181": -0.87}, "gap_eV": {"r²SCAN+rVV10": 5.44, "HSE06-D3(BJ)": 6.37}, "band_edges_from_the_vacuum_eV": {"r²SCAN+rVV10": {"highest_filled": -8.31, "lowest_empty": -2.87}, "HSE06-D3(BJ)": {"highest_filled": -8.98, "lowest_empty": -2.61}}, "dipole_e_Å": 0.65}, {"state": "the arriving gas", "is": "a molecule of AlC₂H₆Cl", "lengths_Å": {"Al199–C205": 1.94}, "stiff_vibrations_per_cm": [1443, 1444, 3019, 3086, 3107], "bonded_neighbours_Å": {"Al199": "C205 1.94, C201 1.94, Cl200 2.11", "C205": "H206 1.09, H207 1.09, H208 1.09, Al199 1.94"}, "bader_charges_e": {"Al199": 2.36, "C205": -0.77}, "homo_lumo_gap_eV": {"r²SCAN+rVV10": 5.82, "HSE06-D3(BJ)": 6.49}}, {"state": "the adsorbed complex", "is": "a minimum off the path, the lowest that was found with the gas whole, which may lie at another site", "energy_eV": -2.11, "lengths_Å": {"Al199–C205": 1.94, "Al199–F177": 1.83, "Cl200–Al42": 2.33}, "stiff_vibrations_per_cm": [1444, 1448, 3005, 3081, 3087], "bonded_neighbours_Å": {"Al42": "F166 1.78, F164 1.78, F167 1.80, F163 1.81, F165 1.82, Cl200 2.33", "F177": "Al30 1.77, Al199 1.83", "Al199": "F177 1.83, C205 1.94, C201 1.94, Cl200 2.28", "Cl200": "Al199 2.28, Al42 2.33", "C205": "H207 1.09, H206 1.09, H208 1.09, Al199 1.94"}, "bader_charges_e": {"Al42": 2.64, "F177": -0.92, "Al199": 2.43, "Cl200": -0.83, "C205": -0.76, "sum over the atoms from the gas": 0.08}, "gap_eV": {"r²SCAN+rVV10": 4.44, "HSE06-D3(BJ)": 5.34}, "dipole_e_Å": 0.93, "other_bonds_since_the_reactants": "Al42–Cl200 and F177–Al199 formed"}, {"state": "the path's start", "is": "a minimum", "energy_eV": -1.91, "lengths_Å": {"C205–Al18": 6.73, "Al199–F181": 1.84, "Al199–C205": 1.93, "F181–Al45": 1.78}, "other_bonds_since_the_reactants": "Al34–Cl200 formed"}, {"state": "intermediate 1", "is": "a minimum", "energy_eV": -1.42, "lengths_Å": {"C205–Al18": 3.19, "Al199–F181": 1.97, "Al199–C205": 2.02, "F181–Al45": 1.8}, "other_bonds_since_the_reactants": "Al18–F182, Al34–Cl200 and F179–Al199 formed, and Al18–F104 and Al18–C195 parted"}, {"state": "saddle 1", "is": "a saddle", "energy_eV": -1.0, "lengths_Å": {"C205–Al18": 2.35, "Al199–F181": 1.89, "Al199–C205": 2.3, "F181–Al45": 1.86}, "angles_deg": {"Al199–C205–Al18": 170, "C205–Al199–F181": 92, "Al45–F181–Al199": 129}, "imaginary_wavenumber_per_cm": 482, "stiff_vibrations_per_cm": [1356, 1455, 3058, 3225, 3270], "bonded_neighbours_Å": {"Al18": "F65 1.80, F182 1.82, F116 1.98, C191 1.92, C205 2.35", "Al45": "F173 1.76, F100 1.76, F169 1.82, F168 1.83, F181 1.86, F174 1.87", "F181": "Al45 1.86, Al199 1.89", "Al199": "F181 1.89, F179 1.89, C201 1.93, C205 2.30, Cl200 2.42", "C205": "H207 1.08, H208 1.08, H206 1.09, Al199 2.30, Al18 2.35"}, "bader_charges_e": {"Al18": 2.5, "Al45": 2.66, "F181": -0.91, "Al199": 2.47, "C205": -0.83}, "gap_eV": {"r²SCAN+rVV10": 4.84, "HSE06-D3(BJ)": 5.62}, "dipole_e_Å": 1.47, "other_bonds_since_the_reactants": "Al18–F182, Al34–Cl200 and F179–Al199 formed, and Al18–F104 and Al18–C195 parted"}, {"state": "intermediate 2", "is": "a minimum", "energy_eV": -1.76, "lengths_Å": {"C205–Al18": 2.62, "Al199–F181": 1.82, "Al199–C205": 3.16, "F181–Al45": 1.92}, "stiff_vibrations_per_cm": [1301, 1447, 1497, 2999, 3020, 3119], "bonded_neighbours_Å": {"Al18": "F65 1.74, F182 1.81, F116 1.81, C191 1.92", "Al45": "F169 1.77, F100 1.77, F173 1.80, F168 1.81, F174 1.87, F181 1.92", "F181": "Al199 1.82, Al45 1.92", "Al199": "F179 1.81, F181 1.82, C201 1.92, Cl200 2.19", "C205": "H206 1.09, H208 1.10, H207 1.10, Al47 2.04"}, "bader_charges_e": {"Al18": 2.53, "Al45": 2.66, "F181": -0.9, "Al199": 2.5, "C205": -0.64}, "gap_eV": {"r²SCAN+rVV10": 5.15, "HSE06-D3(BJ)": 6.01}, "dipole_e_Å": 1.76, "other_bonds_since_the_reactants": "Al18–F182, Al34–Cl200, Al47–C205 and F179–Al199 formed, and Al18–F104 and Al18–C195 parted"}, {"state": "saddle 2", "is": "a saddle", "energy_eV": -1.62, "lengths_Å": {"C205–Al18": 2.46, "Al199–F181": 1.72, "Al199–C205": 3.28, "F181–Al45": 2.54}, "angles_deg": {"Al199–C205–Al18": 155, "C205–Al199–F181": 74, "Al45–F181–Al199": 130}, "imaginary_wavenumber_per_cm": 63, "stiff_vibrations_per_cm": [1310, 1442, 1508, 2999, 3055, 3128], "bonded_neighbours_Å": {"Al18": "F65 1.75, F182 1.82, F116 1.85, C191 1.92, C205 2.46", "Al45": "F169 1.74, F173 1.76, F168 1.76, F100 1.76, F174 1.84", "F181": "Al199 1.72", "Al199": "F181 1.72, F179 1.81, C201 1.92, Cl200 2.20", "C205": "H206 1.09, H208 1.09, H207 1.10, Al47 2.05, Al18 2.46"}, "bader_charges_e": {"Al18": 2.53, "Al45": 2.66, "F181": -0.89, "Al199": 2.5, "C205": -0.71}, "gap_eV": {"r²SCAN+rVV10": 5.04, "HSE06-D3(BJ)": 5.92}, "dipole_e_Å": 1.58, "other_bonds_since_the_reactants": "Al18–F182, Al34–Cl200, Al47–C205 and F179–Al199 formed, and Al18–F104 and Al18–C195 parted"}, {"state": "the path's end", "is": "a minimum", "energy_eV": -1.69, "lengths_Å": {"C205–Al18": 2.33, "Al199–F181": 1.67, "Al199–C205": 3.52, "F181–Al45": 3.35}, "stiff_vibrations_per_cm": [1320, 1440, 1502, 3007, 3064, 3133], "bonded_neighbours_Å": {"Al18": "F65 1.77, F182 1.83, F116 1.89, C191 1.92, C205 2.33", "Al45": "F168 1.73, F169 1.75, F100 1.75, F173 1.76, F174 1.83", "F181": "Al199 1.67", "Al199": "F181 1.67, F179 1.80, C201 1.92, Cl200 2.21", "C205": "H208 1.09, H206 1.09, H207 1.10, Al47 2.06, Al18 2.33"}, "bader_charges_e": {"Al18": 2.53, "Al45": 2.66, "F181": -0.89, "Al199": 2.51, "C205": -0.81}, "gap_eV": {"r²SCAN+rVV10": 4.97, "HSE06-D3(BJ)": 5.86}, "dipole_e_Å": 1.44, "other_bonds_since_the_reactants": "Al18–F182, Al34–Cl200, Al47–C205 and F179–Al199 formed, and Al18–F104 and Al18–C195 parted"}, {"state": "the surface after the step", "is": "a minimum", "lengths_Å": {"C205–Al18": 2.46}, "stiff_vibrations_per_cm": [1312, 1435, 1476, 2984, 3058, 3106], "bonded_neighbours_Å": {"Al18": "F65 1.76, F182 1.82, F116 1.88, C191 1.92, C205 2.46", "Al45": "F168 1.72, F169 1.73, F100 1.75, F173 1.80, F174 1.81", "C205": "H206 1.09, H208 1.09, H207 1.10, Al47 2.03, Al18 2.46"}, "bader_charges_e": {"Al18": 2.53, "Al45": 2.65, "C205": -0.77}, "gap_eV": {"r²SCAN+rVV10": 4.71, "HSE06-D3(BJ)": 5.57}, "band_edges_from_the_vacuum_eV": {"r²SCAN+rVV10": {"highest_filled": -7.42, "lowest_empty": -2.71}, "HSE06-D3(BJ)": {"highest_filled": -8.08, "lowest_empty": -2.51}}, "dipole_e_Å": 1.2, "other_bonds_since_the_reactants": "Al18–F182 and Al47–C205 formed, and Al18–F104 and Al18–C195 parted"}, {"state": "the leaving gas", "is": "a molecule of AlCH₃ClF", "lengths_Å": {"Al199–F181": 1.64}, "bonded_neighbours_Å": {"F181": "Al199 1.64", "Al199": "F181 1.64, C201 1.92, Cl200 2.09"}, "bader_charges_e": {"F181": -0.89, "Al199": 2.44}, "homo_lumo_gap_eV": {"r²SCAN+rVV10": 6.89, "HSE06-D3(BJ)": 7.41}}]}, "structures": {"about": "Positions in Å of the reacting groups and the atoms that hold them, with the vacuum along +z. The minima and saddles are r²SCAN+rVV10's. The slab is periodic in its plane, so two bonded atoms may be printed a cell apart.", "the path's start": "Al18 11.09 0.28 15.86; Al34 17.86 3.91 14.73; Al45 14.42 3.77 14.81; Al47 14.28 0.38 14.46; F65 12.73 0.01 15.17; F100 12.66 4.06 14.69; F104 11.23 2.11 15.11; F116 10.81 -1.56 15.50; F168 14.52 3.43 13.04; F169 14.09 2.01 15.12; F173 16.14 3.46 14.83; F174 14.75 5.54 14.49; F179 17.25 0.75 16.49; F181 14.48 4.00 16.58; F182 13.79 -2.58 16.41; C191 11.44 0.51 17.73; C195 8.99 0.44 15.51; Al199 15.65 4.78 17.76; Cl200 17.70 3.93 17.12; C201 15.21 6.62 17.21; H202 14.13 6.64 17.06; H203 15.47 7.43 17.89; H204 15.80 6.84 16.31; C205 15.33 4.02 19.51; H206 15.44 2.94 19.49; H207 16.03 4.41 20.25; H208 14.32 4.25 19.87", "saddle 1": "Al18 12.60 -1.00 16.77; Al34 17.88 3.89 14.69; Al45 14.43 3.77 14.87; Al47 14.16 0.36 14.41; F65 12.65 -0.16 15.18; F100 12.75 4.28 14.76; F104 11.34 2.55 15.73; F116 11.13 -2.05 15.95; F168 14.52 3.61 13.05; F169 13.92 2.02 14.87; F173 16.15 3.42 14.74; F174 14.81 5.60 14.89; F179 17.10 0.93 16.44; F181 14.79 3.39 16.66; F182 13.65 -2.42 16.33; C191 11.65 -0.76 18.43; C195 8.90 0.32 15.81; Al199 15.97 2.11 17.40; Cl200 17.85 3.57 16.97; C201 16.07 2.20 19.32; H202 15.09 2.07 19.79; H203 16.71 1.40 19.70; H204 16.49 3.14 19.68; C205 14.43 0.42 17.16; H206 15.05 0.03 16.36; H207 14.64 0.00 18.13; H208 13.68 1.20 17.04", "saddle 2": "Al18 12.40 -1.08 16.57; Al34 17.94 3.94 14.63; Al45 14.48 3.79 14.74; Al47 14.25 0.33 14.77; F65 12.49 -0.13 15.10; F100 12.79 4.29 14.61; F104 11.40 2.64 15.78; F116 11.01 -2.10 15.90; F168 14.68 3.58 13.01; F169 14.01 2.14 15.03; F173 16.21 3.54 14.91; F174 14.82 5.60 14.90; F179 17.28 1.07 16.45; F181 15.26 3.16 17.07; F182 13.49 -2.51 16.28; C191 11.71 -0.56 18.28; C195 8.92 0.35 15.78; Al199 16.70 2.38 17.57; Cl200 18.33 3.74 16.97; C201 16.76 1.76 19.38; H202 15.92 1.12 19.63; H203 17.68 1.20 19.58; H204 16.75 2.60 20.09; C205 14.62 -0.02 16.76; H206 15.60 -0.50 16.82; H207 14.09 -0.54 17.58; H208 14.68 0.98 17.19", "the path's end": "Al18 12.48 -1.03 16.57; Al34 17.91 3.93 14.70; Al45 14.46 3.81 14.63; Al47 14.24 0.35 14.79; F65 12.49 -0.07 15.08; F100 12.78 4.28 14.46; F104 11.43 2.70 15.77; F116 11.05 -2.05 15.87; F168 14.76 3.50 12.96; F169 14.05 2.18 15.10; F173 16.14 3.60 15.10; F174 14.79 5.61 14.77; F179 17.44 0.89 16.54; F181 15.62 2.73 17.58; F182 13.50 -2.52 16.27; C191 11.71 -0.55 18.26; C195 8.94 0.37 15.78; Al199 17.15 2.11 17.82; Cl200 18.46 3.68 16.98; C201 17.67 1.40 19.53; H202 16.98 0.62 19.86; H203 18.67 0.97 19.51; H204 17.66 2.17 20.30; C205 14.61 -0.09 16.78; H206 15.53 -0.68 16.75; H207 14.12 -0.48 17.68; H208 14.84 0.92 17.12"}, "notes_on_the_results": {"doubts": ["Intermediate 1 lies 0.49 eV above the path's start. No path up to it was converged, so a higher saddle may lie there.", "By intermediate 1, Al18–C195 parted too. The equation doesn't show that, and the energies include it.", "By saddle 1, Al18–C195 parted too. The equation doesn't show that, so the barrier may be partly another reaction's.", "In the adsorbed complex, from which the barrier counts, the gas is bonded to Al42 and F177 and not to the reacting site. In r²SCAN+rVV10 0.20 eV of that value is its move from there to the path's start."]}, "run_times": ["search for low forms with the learned potential PET-MAD and D3(BJ), 3 runs (195 to 201 atoms): 3,559 to 6,032 s each on 16 vCPUs (AMD EPYC).", "r²SCAN+rVV10 relaxation, with the learned potential PET-MAD choosing the steps, 12 runs (192 to 208 atoms): 77 to 570 s each on 16 vCPUs (AMD EPYC, Intel Xeon, Intel Xeon 6975P-C).", "r²SCAN+rVV10 single point, with a search for lower electronic states, 18 runs (192 to 208 atoms): 87 to 312 s each on 16 vCPUs (AMD EPYC, AMD EPYC 9755, Intel Xeon, Intel Xeon 6975P-C, Intel Xeon Platinum 8259CL).", "search for a molecule's low forms with the learned potential OrbMol-v2, 2 runs (7 to 10 atoms): 16 to 21 s each on 8 vCPUs (AMD EPYC).", "search for the step's paths with the learned potential PET-MAD and D3(BJ) (208 atoms): 13,778 s on 16 vCPUs (AMD EPYC).", "r²SCAN+rVV10 relaxation of a molecule in the DFT code, with the learned potential PET-MAD choosing the steps, 3 runs (7 to 10 atoms): 19 to 35 s each on 8 vCPUs (AMD EPYC, AMD EPYC 9755).", "r²SCAN+rVV10 single point of a molecule in the DFT code, with a search for lower electronic states, 5 runs (7 to 10 atoms): 25 to 54 s each on 8 vCPUs (AMD EPYC, AMD EPYC 9755).", "r²SCAN+rVV10 search for saddles and their ends in the DFT code, with the learned potential PET-MAD choosing the steps (208 atoms): 10,820 s on 16 vCPUs (AMD EPYC).", "rev-vdW-DF2 single point of a molecule in the DFT code, with a search for lower electronic states, 4 runs (7 to 10 atoms): 18 to 37 s each on 8 vCPUs (AMD EPYC, AMD EPYC 9755).", "RPBE single point of a molecule in the DFT code, with a search for lower electronic states, 4 runs (7 to 10 atoms): 11 to 24 s each on 8 vCPUs (AMD EPYC, AMD EPYC 9755).", "HSE06-D3(BJ) single point of a molecule in the DFT code, with a search for lower electronic states, 4 runs (7 to 10 atoms): 29 to 42 s each on 8 vCPUs (AMD EPYC, AMD EPYC 9755).", "ωB97M-V single point of a molecule in the DFT code, with a search for lower electronic states, 2 runs (7 to 10 atoms): 50 to 110 s each on 8 vCPUs (AMD EPYC, AMD EPYC 9755).", "rev-vdW-DF2 single point, with a search for lower electronic states, 5 runs (192 to 208 atoms): 57 to 193 s each on 16 vCPUs (AMD EPYC, AMD EPYC 9755, Intel Xeon 6975P-C).", "RPBE single point, with a search for lower electronic states, 5 runs (192 to 208 atoms): 40 to 101 s each on 16 vCPUs (AMD EPYC, AMD EPYC 9755, Intel Xeon 6975P-C).", "HSE06-D3(BJ) single point, with a search for lower electronic states, 2 runs (198 to 208 atoms): 19 to 24 s each on one H100.", "ωB97M-V single point, with a search for lower electronic states, 2 runs (198 to 208 atoms): 49 to 50 s each on one H100.", "rev-vdW-DF2 single points on 5 structures in the DFT code, with a search for lower electronic states (208 atoms): 845 s on 16 vCPUs (AMD EPYC 9755).", "RPBE single points on 5 structures in the DFT code, with a search for lower electronic states (208 atoms): 560 s on 16 vCPUs (AMD EPYC 9755).", "HSE06-D3(BJ) single points on 5 structures in the DFT code, with a search for lower electronic states (208 atoms): 101 s on one H100.", "ωB97M-V single points on 5 structures in the DFT code, with a search for lower electronic states (208 atoms): 227 s on one H100.", "r²SCAN+rVV10 force constants by finite differences in the DFT code, 7 runs (198 to 208 atoms): 2,438 to 4,066 s each on 16 vCPUs (AMD EPYC 9755, Intel Xeon 6975P-C).", "r²SCAN+rVV10 force constants by finite differences in the DFT code, 2 runs (7 to 10 atoms): 143 to 736 s each on 8 vCPUs (AMD EPYC 9755, Intel Xeon).", "HSE06-D3(BJ) single point, with a search for lower electronic states, 3 runs (192 to 201 atoms): 16 to 21 s each on one H200.", "ωB97M-V single point, with a search for lower electronic states, 3 runs (192 to 201 atoms): 45 to 48 s each on one H200.", "r²SCAN+rVV10 relaxation of a molecule in the DFT code, with the learned potential OrbMol-v2 choosing the steps, 2 runs (7 to 10 atoms): 19 to 20 s each on 16 vCPUs (AMD EPYC).", "a run of the DFT code that needed more memory, 2 runs (7 to 10 atoms): 33 to 47 s each on 8 vCPUs (AMD EPYC).", "ωB97M-V single point of a molecule in the DFT code, with a search for lower electronic states, 2 runs (7 to 10 atoms): 16 to 17 s each on one H200."]}